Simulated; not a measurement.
{"material": "Fd-3m HfMo₂(110) on Fm-3m TiN(100)", "family": "joints between two conductors", "design": {"substrate": "TiN", "film": "HfMo2", "fit": 1}, "method": "One abrupt interface between two stoichiometric slabs in vacuum, at 0 K, with the film strained to the substrate. Indices are on the axes of each space group's standard setting. Each crystal was relaxed beforehand in r²SCAN+rVV10 in VASP. The learned potential PET-MAD ranked its faces and endings, and with D3 chose the arrangement, and but for magnetic metals and some other magnets set the film's thinning and inner displacements and each slab's far face, which DFT holds as they are. r²SCAN+rVV10 in our DFT code (PAW, 480 eV, dipole correction) relaxed up to 6 Å on each side of the interface, and the same atoms of each slab alone, for up to three pairs of endings. The values are those of the pair with the highest work of separation less the cost of its two cuts, which is the potential's less what the bare slabs gain in DFT.", "check_against_measurements": {"summary": "The works were compared with published values for 30 pairs. The 6 pairs of solid elements, whose values rest on estimated surface energies, were 0.27 J/m² off (root mean square), but the 24 of a metal on a carbide, nitride or boride, mostly measured as liquid drops and then raised by 28% (the median by which the solid metals' calculated surface energies exceed their liquids' measured surface tensions), were 1.3 J/m² too high on average, and their differences hardly beat predicting none (1.15 against 1.26 J/m²). The work functions of 41 faces, nearly all of elements, were 0.31 eV off, and 0.11 eV too low on average. Works between other compounds, and the distance, are unchecked. About a fifth of the library was added after this comparison: most of its magnets, ordered alloys and semimetals, every crystal of over 24 atoms, and those with Pr, Nd or a noble gas.", "properties": {"work of separation": {"bar": "missed, with an error in a change of 1.18 J/m², against a bar of 0.45 and 1.44 for predicting no change", "least_change_taken_as_resolved": "1.45 J/m²"}, "contact potential": {"bar": "missed, with an error in a change of 0.41 eV, against a bar of 0.30 and 0.82 for predicting no change", "least_change_taken_as_resolved": "0.45 eV"}}}, "warnings": ["Nothing tests how far the two crystals would react in time, or whether this interface could be grown. Other faces, endings or oxygen contents can give very different values."], "substrate": {"formula": "TiN", "space_group": "Fm-3m", "lattice_lengths_A": [4.233, 4.233, 4.233], "face": "(100)", "cells_in_the_ending": 1, "outer_planes_before_relaxing": "TiN, TiN at 2.1 Å", "on_the_relaxed_bare_face": "each element's outermost atom lies at a depth of 0.0 Å for N and 0.2 Å for Ti", "bare_work_function_eV": 2.84}, "film": {"formula": "HfMo2", "space_group": "Fd-3m", "lattice_lengths_A": [7.535, 7.535, 7.535], "face": "(110)", "cells_in_the_ending": 1, "outer_planes_before_relaxing": "Hf₂Mo₂, Mo₂ at 1.3 Å, Hf₂Mo₂ at 2.7 Å", "on_the_relaxed_bare_face": "each element's outermost atom lies at a depth of 0.0 Å for Mo and 0.1 Å for Hf", "note": "The lattice lengths are the unstrained crystal's, and the bare levels the strained film's.", "bare_work_function_eV": 4.1}, "fit": "2 cells of HfMo₂(110) on 9 of TiN(100), with [1-12] along [011], in 80.6 Å² and 168 atoms; the film is strained by +3.2% and −2.7% in the plane and +0.0% along its normal", "values": {"work_of_separation_J_per_m2": 3.09, "shortest_distance_across_A": 2.11, "contact_potential_eV": 1.25}, "standard_errors": {}, "definitions": {"work_of_separation_J_per_m2": "The energy to part the interface into two relaxed slabs, with the film still strained.", "shortest_distance_across_A": "The shortest distance between an atom of the substrate and one of the film.", "contact_potential_eV": "The film's work function less the substrate's, on the bare faces that join."}, "search": ["the learned potential PET-MAD, with D3's dispersion, relaxed 30 placings of 3 pairs of endings, and has a work of separation of 3.15 J/m² for this one", "TiN ends, before relaxing and in one cell of its face, in TiN, TiN at 2.1 Å", "HfMo₂ ends, before relaxing and in one cell of its face, in Hf₂Mo₂, Mo₂ at 1.3 Å, Hf₂Mo₂ at 2.7 Å"], "other_endings": ["in the same DFT with HfMo₂ ending in Mo, Hf₂Mo₂ at 1.3 Å, Mo₂ at 2.7 Å (the cut goes through a plane of Mo₂, and leaves it partly filled, with Mo), which ranks 0.57 J/m² behind: contact potential +1.25 eV and work of separation 2.57 J/m², with a bare work function of 4.09 eV for HfMo₂ and Mo–N nearest across (its joined cell's furthest atom, of Mo, moved 1.21 Å; less sure, for a rearranged joined cell)", "in the same DFT with HfMo₂ ending in Mo₂, Hf₂Mo₂ at 1.3 Å, Mo₂ at 2.7 Å, which ranks 0.58 J/m² behind: contact potential +0.95 eV and work of separation 2.56 J/m², with a bare work function of 3.79 eV for HfMo₂ and Mo–N nearest across (its joined cell's furthest atom, of Mo, moved 0.71 Å)"], "bonding": "shortest distance across 2.11 Å (Mo–N, the film's atom first); contacts within 1.17 times their covalent radii and 0.7 Å of both atoms' shortest: Mo–N 3.7 per nm² at 2.11–2.55 Å, Hf–N 5.0 per nm² at 2.18–2.24 Å, Mo–Ti 12.4 per nm² at 2.60–3.58 Å", "structure": {"cell_A": [[-8.979, 0.0, 0.0], [-2.993, -8.979, 0.0], [0.0, 0.0, 38.4]], "symbols": "Ti N Ti N Ti N Ti N Ti N Ti N Ti N Ti N Ti N Ti N Ti N Ti N Ti N Ti N Ti N Ti N Ti N Ti N Ti N Ti N Ti N Ti N Ti N Ti N Ti N Ti N Ti N Ti N Ti N Ti N Ti N Ti N Ti N Ti N Ti N Ti N Ti N Ti N Ti N Ti N Ti N Ti N Ti N Ti N Ti N Ti N Ti N Ti N Ti N Ti N Ti N Ti N Ti N Ti N Mo Mo Hf Hf Mo Mo Mo Mo Hf Hf Mo Mo Mo Mo Hf Hf Mo Mo Mo Mo Hf Hf Mo Mo Mo Mo Hf Hf Mo Mo Mo Mo Hf Hf Mo Mo Mo Mo Hf Hf Mo Mo Mo Mo Hf Hf Mo Mo Mo Mo Hf Hf Mo Mo Mo Mo Hf Hf Mo Mo", "substrate_atoms": 108, "positions_from_the_learned_potential_A": [[-7.48, -4.49, 7.16], [-8.98, -5.99, 6.97], [-8.98, -5.99, 9.16], [-7.48, -4.49, 9.14], [-7.48, -4.49, 11.24], [-8.98, -5.99, 11.27], [-8.98, -5.99, 13.36], [-7.48, -4.49, 13.34], [-7.48, -4.47, 15.44], [-8.98, -5.98, 15.41], [-8.98, -5.98, 17.38], [-7.42, -4.5, 17.59], [-7.48, -1.5, 7.16], [-8.98, -2.99, 6.97], [-8.98, -3.0, 9.16], [-7.48, -1.5, 9.14], [-7.48, -1.5, 11.24], [-8.98, -2.99, 11.27], [-8.98, -2.99, 13.38], [-7.48, -1.5, 13.37], [-7.49, -1.49, 15.49], [-8.98, -2.99, 15.51], [-8.89, -3.12, 17.65], [-7.48, -1.49, 17.58], [-4.49, -4.49, 7.16], [-5.98, -5.99, 6.97], [-5.99, -5.99, 9.16], [-4.49, -4.49, 9.14], [-4.49, -4.49, 11.24], [-5.99, -5.99, 11.27], [-5.99, -5.99, 13.36], [-4.49, -4.49, 13.36], [-4.48, -4.47, 15.47], [-5.98, -5.98, 15.41], [-6.0, -5.93, 17.42], [-4.52, -4.52, 17.65], [-4.49, -1.5, 7.16], [-5.98, -2.99, 6.97], [-5.99, -3.0, 9.16], [-4.49, -1.5, 9.14], [-4.49, -1.5, 11.24], [-5.99, -2.99, 11.27], [-5.98, -2.98, 13.37], [-4.49, -1.49, 13.38], [-4.46, -1.47, 15.56], [-5.97, -2.97, 15.45], [-5.97, -2.9, 17.49], [-4.49, -1.43, 17.66], [-7.48, -7.48, 7.16], [-5.98, -0.0, 6.97], [-5.99, -0.0, 9.16], [-7.48, -7.48, 9.14], [-7.48, -7.48, 11.24], [-5.99, -0.0, 11.27], [-8.98, -8.98, 13.38], [-7.48, -7.49, 13.37], [-7.47, -7.5, 15.51], [-8.97, -8.98, 15.51], [-9.06, -8.85, 17.64], [-7.49, -7.4, 17.66], [-10.48, -4.49, 7.16], [-2.99, -5.99, 6.97], [-3.0, -5.99, 9.16], [-10.48, -4.49, 9.14], [-1.5, -4.49, 11.24], [-2.99, -5.99, 11.27], [-3.0, -5.99, 13.36], [-1.5, -4.49, 13.37], [-1.5, -4.47, 15.51], [-3.0, -5.99, 15.41], [-2.98, -6.04, 17.42], [-10.47, -4.57, 17.66], [-1.5, -1.5, 7.16], [-2.99, -2.99, 6.97], [-3.0, -3.0, 9.16], [-1.5, -1.5, 9.14], [-1.5, -1.5, 11.24], [-2.99, -2.99, 11.27], [-2.99, -2.99, 13.39], [-1.5, -1.5, 13.38], [-1.53, -1.52, 15.56], [-3.0, -2.99, 15.54], [-3.06, -3.09, 17.68], [-1.5, -1.56, 17.66], [-4.49, -7.48, 7.16], [-2.99, -0.0, 6.97], [-3.0, -0.0, 9.16], [-4.49, -7.48, 9.14], [-4.49, -7.48, 11.24], [-2.99, -0.0, 11.27], [-2.99, -0.01, 13.39], [-4.49, -7.49, 13.36], [-4.5, -7.5, 15.47], [-2.99, -0.0, 15.54], [-5.92, -8.88, 17.69], [-4.45, -7.45, 17.67], [-10.48, -7.48, 7.16], [-8.98, -0.0, 6.97], [-0.0, -0.0, 9.16], [-10.48, -7.48, 9.14], [-10.48, -7.48, 11.24], [-0.0, -0.0, 11.27], [-0.01, -0.01, 13.37], [-10.48, -7.49, 13.34], [-10.48, -7.5, 15.43], [-0.01, -0.02, 15.45], [-8.99, -0.08, 17.49], [-10.53, -7.47, 17.56], [-8.29, -3.76, 31.43], [-3.71, -3.74, 31.43], [-10.49, -5.43, 30.26], [-1.51, -2.05, 30.26], [-7.5, -1.5, 30.33], [-6.0, -3.75, 30.33], [-3.73, -3.73, 28.98], [-8.27, -3.76, 28.98], [-8.99, -0.94, 27.67], [-6.01, -2.06, 27.67], [-9.0, -5.99, 27.64], [-1.51, -3.74, 27.65], [-8.25, -3.74, 26.34], [-3.76, -3.74, 26.34], [-10.5, -5.43, 25.01], [-1.52, -2.06, 25.01], [-7.5, -1.5, 25.01], [-6.01, -3.74, 25.01], [-3.75, -3.76, 23.69], [-8.26, -3.75, 23.71], [-8.97, -0.85, 22.39], [-6.04, -2.15, 22.39], [-9.0, -6.0, 22.36], [-1.49, -3.69, 22.37], [-8.28, -3.7, 21.0], [-3.71, -3.73, 21.0], [-10.45, -5.18, 19.81], [-1.43, -1.78, 19.84], [-7.5, -1.49, 19.67], [-6.13, -4.0, 19.81], [-5.29, -8.25, 31.43], [-9.7, -8.23, 31.43], [-4.51, -0.94, 30.26], [-7.5, -6.54, 30.26], [-4.51, -5.99, 30.33], [-3.01, -8.24, 30.33], [-9.72, -8.22, 28.98], [-5.28, -8.25, 28.98], [-6.0, -5.42, 27.67], [-3.02, -6.55, 27.67], [-3.01, -1.5, 27.64], [-7.5, -8.23, 27.65], [-5.26, -8.23, 26.34], [-9.75, -8.23, 26.34], [-4.51, -0.94, 25.01], [-7.5, -6.55, 25.01], [-4.51, -5.99, 25.01], [-3.01, -8.23, 25.01], [-9.73, -8.23, 23.7], [-5.27, -8.22, 23.69], [-6.01, -5.45, 22.34], [-3.01, -6.52, 22.34], [-3.02, -1.51, 22.39], [-7.52, -8.29, 22.37], [-5.3, -8.25, 21.0], [-9.72, -8.27, 20.99], [-4.58, -1.22, 19.84], [-7.53, -6.8, 19.81], [-4.5, -5.96, 19.69], [-2.94, -7.97, 19.83]], "relaxed_positions_A": [[-7.48, -4.49, 7.16], [-8.98, -5.99, 6.97], [-8.98, -5.99, 9.16], [-7.48, -4.49, 9.14], [-7.48, -4.49, 11.24], [-8.98, -5.99, 11.27], [-8.98, -5.99, 13.37], [-7.48, -4.48, 13.33], [-7.47, -4.49, 15.43], [-8.98, -5.99, 15.43], [-8.98, -5.99, 17.4], [-7.44, -4.49, 17.59], [-7.48, -1.5, 7.16], [-8.98, -2.99, 6.97], [-8.98, -3.0, 9.16], [-7.48, -1.5, 9.14], [-7.48, -1.5, 11.24], [-8.98, -2.99, 11.27], [-8.98, -3.0, 13.38], [-7.48, -1.5, 13.36], [-7.48, -1.5, 15.49], [-8.98, -3.0, 15.5], [-8.91, -3.11, 17.57], [-7.48, -1.5, 17.61], [-4.49, -4.49, 7.16], [-5.98, -5.99, 6.97], [-5.99, -5.99, 9.16], [-4.49, -4.49, 9.14], [-4.49, -4.49, 11.24], [-5.99, -5.99, 11.27], [-5.99, -5.98, 13.37], [-4.49, -4.49, 13.35], [-4.49, -4.47, 15.45], [-5.98, -5.98, 15.43], [-6.0, -5.94, 17.43], [-4.53, -4.53, 17.65], [-4.49, -1.5, 7.16], [-5.98, -2.99, 6.97], [-5.99, -3.0, 9.16], [-4.49, -1.5, 9.14], [-4.49, -1.5, 11.24], [-5.99, -2.99, 11.27], [-5.98, -2.98, 13.36], [-4.49, -1.49, 13.37], [-4.46, -1.47, 15.54], [-5.98, -2.98, 15.46], [-5.99, -2.91, 17.5], [-4.48, -1.45, 17.68], [-7.48, -7.48, 7.16], [-5.98, -0.0, 6.97], [-5.99, -0.0, 9.16], [-7.48, -7.48, 9.14], [-7.48, -7.48, 11.24], [-5.99, -0.0, 11.27], [-8.98, -8.98, 13.38], [-7.48, -7.49, 13.35], [-7.48, -7.51, 15.48], [-8.98, -8.98, 15.5], [-9.05, -8.86, 17.57], [-7.48, -7.42, 17.69], [-10.48, -4.49, 7.16], [-2.99, -5.99, 6.97], [-3.0, -5.99, 9.16], [-10.48, -4.49, 9.14], [-1.5, -4.49, 11.24], [-2.99, -5.99, 11.27], [-2.99, -5.99, 13.37], [-1.5, -4.49, 13.35], [-1.51, -4.46, 15.48], [-3.0, -5.99, 15.43], [-2.99, -6.04, 17.43], [-10.48, -4.55, 17.69], [-1.5, -1.5, 7.16], [-2.99, -2.99, 6.97], [-3.0, -3.0, 9.16], [-1.5, -1.5, 9.14], [-1.5, -1.5, 11.24], [-2.99, -2.99, 11.27], [-2.99, -2.99, 13.38], [-1.5, -1.5, 13.37], [-1.53, -1.52, 15.54], [-3.0, -2.99, 15.52], [-3.06, -3.1, 17.62], [-1.51, -1.55, 17.68], [-4.49, -7.48, 7.16], [-2.99, -0.0, 6.97], [-3.0, -0.0, 9.16], [-4.49, -7.48, 9.14], [-4.49, -7.48, 11.24], [-2.99, -0.0, 11.27], [-3.0, -0.01, 13.38], [-4.49, -7.49, 13.35], [-4.5, -7.51, 15.45], [-2.99, 0.0, 15.52], [-5.92, -8.88, 17.62], [-4.46, -7.45, 17.66], [-10.48, -7.48, 7.16], [-8.98, -0.0, 6.97], [-0.0, -0.0, 9.16], [-10.48, -7.48, 9.14], [-10.48, -7.48, 11.24], [-0.0, -0.0, 11.27], [-0.01, -0.01, 13.36], [-10.48, -7.49, 13.33], [-10.49, -7.49, 15.43], [-0.01, -0.01, 15.46], [-8.98, -0.09, 17.5], [-10.53, -7.48, 17.6], [-8.27, -3.76, 31.49], [-3.7, -3.73, 31.49], [-10.48, -5.43, 30.32], [-1.5, -2.05, 30.32], [-7.48, -1.5, 30.4], [-5.99, -3.74, 30.4], [-3.72, -3.73, 29.05], [-8.26, -3.76, 29.04], [-8.98, -0.93, 27.73], [-5.99, -2.05, 27.73], [-8.98, -5.99, 27.7], [-1.5, -3.74, 27.71], [-8.24, -3.74, 26.4], [-3.75, -3.74, 26.4], [-10.48, -5.42, 25.07], [-1.5, -2.06, 25.07], [-7.49, -1.5, 25.07], [-5.99, -3.74, 25.07], [-3.74, -3.75, 23.74], [-8.25, -3.75, 23.75], [-8.96, -0.85, 22.42], [-6.01, -2.14, 22.42], [-8.98, -5.99, 22.4], [-1.49, -3.69, 22.4], [-8.23, -3.69, 21.03], [-3.72, -3.74, 21.04], [-10.44, -5.19, 19.84], [-1.44, -1.8, 19.84], [-7.49, -1.5, 19.71], [-6.07, -4.05, 19.84], [-5.28, -8.25, 31.49], [-9.68, -8.22, 31.49], [-4.49, -0.94, 30.32], [-7.48, -6.54, 30.32], [-4.49, -5.99, 30.4], [-3.0, -8.23, 30.4], [-9.71, -8.21, 29.05], [-5.26, -8.25, 29.04], [-5.99, -5.42, 27.73], [-3.0, -6.54, 27.73], [-3.0, -1.5, 27.7], [-7.48, -8.23, 27.71], [-5.24, -8.23, 26.4], [-9.73, -8.23, 26.4], [-4.49, -0.93, 25.07], [-7.49, -6.55, 25.07], [-4.5, -5.99, 25.07], [-3.0, -8.23, 25.07], [-9.72, -8.22, 23.75], [-5.25, -8.22, 23.74], [-6.0, -5.45, 22.38], [-2.99, -6.52, 22.38], [-3.0, -1.5, 22.43], [-7.5, -8.28, 22.4], [-5.27, -8.24, 21.04], [-9.74, -8.28, 21.03], [-4.56, -1.2, 19.84], [-7.53, -6.78, 19.84], [-4.49, -5.99, 19.75], [-2.92, -7.93, 19.84]], "largest_force_eV_per_A": 0.011}, "run_times": ["structure search with the learned potential PET-MAD and D3 (168 atoms): 278 s on 16 vCPUs (AMD EPYC).", "r²SCAN+rVV10 relaxation of a slab in our DFT code, 7 runs (60 to 168 atoms): 59 to 624 s each on 16 vCPUs (AMD EPYC).", "r²SCAN+rVV10 single point of a slab in our DFT code, 7 runs (60 to 168 atoms): 53 to 680 s each on 16 vCPUs (AMD EPYC, Intel Xeon)."]}